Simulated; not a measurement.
{"formula": "Y2C", "space_group": "Fd-3m", "property": "phonon-limited electrical resistivity", "method": {"name": "An attempt at harmonic phonons and their coupling to each spin's electrons by linear response in PBEsol, without spin–orbit coupling, and then at the Boltzmann equation with the spins held as they came out, whose result our own script scales to the converged plasma energies", "program": "dft"}, "notes": ["Magnons and disorder of the spins are left out. They add to the resistivity and mix the two spins' currents, the more so the nearer the ordering temperature is, which isn't calculated here.", "These numbers are for spins that are held in order, which can itself make directions differ. If the real crystal orders only below 300 K, or not at all, then at 300 K its current isn't polarised, and any disordered moments may scatter more than the phonons do.", "It's in PBEsol since we don't run r²SCAN's linear response on magnets."], "caution": "Some of these results are doubtful; see the notes after them.", "structure": {"origin_choice": 2, "cell": {"a": 10.341}, "sites": [["Y", "32e", 0.2402, 0.2402, 0.2402], ["C", "16c", 0, 0, 0]], "relaxed_in": "r²SCAN", "starting_structure": "a calculated one from the Alexandria database"}, "values": {"resistivity_300K_microohm_cm": null}, "ground_state": {"method": "r²SCAN", "program": "dft", "energy_above_hull_meV_per_atom": 17, "magnetic_order": "ferromagnetic"}, "notes_on_the_results": {"notes": ["No value is given. Its moments change by 100% with the smearing and k-points of the linear response, so they are too fragile for it.", "The run's numbers follow all the same. They may be far off.", "The DFT code relaxed the crystal again in PBEsol, starting from the ground state's magnetic order, where its volume is 3.9% smaller. The moments within its atoms' spheres are 15% below the ground state's, and its net moment is 0.40 μB per formula unit, against the ground state's 0.47. Linear response gave its harmonic phonons and their coupling to each spin's electrons, on a mesh that stands for a supercell 14 Å wide.", "With the spins held as they came out, the Boltzmann equation gives a perfect crystal 104 μΩ cm from phonons at 300 K. The mean free path, weighted by the current, is 2.79 nm. That is so short that a real crystal's resistivity would begin to saturate.", "Carriers, in PBEsol: those of each spin have a plasma energy of 1.39 eV and 0.75 states per eV per atom, with λ = 0.39 and λ_tr = 0.47. λ_tr counts each collision by how much it turns the current.", "The two spins conduct alike along every direction, so the current isn't polarised.", "By Drude's formula, the resistivity is scaled from the plasma energies on the Fermi surface's mesh to the converged ones. On half as many points along each axis of that mesh, it differs by 9%. For a spin that carries much of the current, the density of states on the mesh for the Fermi surface is 11% above the converged one, so λ is probably about as much too high. The phonons' own mesh wasn't refined.", "The remaining notes are on the crystal's structure and ground state.", "The crystal lies 17 meV per atom above another structure of this formula, a measured one (COD 1531888) in space group R-3m.", "DFT often gives a metal weak moments that the real one lacks, so this one's may not be real."], "on_the_method": {"known_error": "It leaves out magnons and disorder of the spins, and in our tests it gave 0.24 to 0.79 times the measured resistivities of seven magnets that are ordered at 300 K, and Fe's current a polarisation of 21%, against 77% measured in a film (arXiv:2412.20531). Those runs had passed the checks that this one failed."}}, "run_times": {"this_property": ["PBEsol single point, 2 runs (12 atoms, spin-polarised): 11 s (4×4×4 k-mesh) and 20 s (7×7×7 k-mesh) on 4 vCPUs (Intel Xeon).", "PBEsol relaxation (12 atoms, 5×5×5 k-mesh, spin-polarised, 5 steps): 17 s on 4 vCPUs (Intel Xeon).", "PBEsol DFPT electron–phonon coupling with its ground state and Boltzmann resistivity (12 atoms, 4×4×4 k-mesh, 2×2×2 q-mesh, 12×12×12 fine k- and q-mesh, spin-polarised): 29 min on 16 vCPUs (AMD EPYC).", "Together these used 7.8 vCPU-hours."]}}